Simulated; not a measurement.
{"formula": "LaBiAl2O6", "space_group": "Imm2", "property": "elastic stiffness", "method": {"name": "r²SCAN, from the stresses under strains of about 1% with the atoms relaxed, at 0 K", "program": "dft", "known_error": "In our tests of r²SCAN on semiconductors and insulators without moments, the bulk modulus was typically 6% from the measured one (167 crystals), and the shear modulus 4%, mostly too high (57)."}, "notes": ["The constants are the independent ones, in Voigt's notation, with x along a and y in the plane of a and b.", "The first three moduli are a polycrystal's, as Hill's means of Reuss's and Voigt's bounds, and they give the sound speeds and the Debye temperature. The hydrostatic bulk modulus is a single crystal's, in the limit of zero pressure. The minimum conductivity is Cahill's estimate of what vibrations alone would carry in the same solid fully disordered, at high temperature, and isn't the crystal's.", "An elastically stable crystal can still have unstable vibrations.", "The values leave out spin–orbit coupling.", "The remaining notes are on the crystal's structure and ground state.", "With spin–orbit coupling a gap in r²SCAN is usually too narrow, so it needn't be nearer the real one than the gap without."], "values": {"bulk_modulus_GPa": 166, "shear_modulus_GPa": 110, "young_modulus_GPa": 271, "poisson_ratio": 0.23, "elastically_stable": true, "elastic_constants_GPa": {"C11": 353, "C12": 114, "C13": 43.8, "C22": 307, "C23": 116, "C33": 297, "C44": 150, "C55": 62.3, "C66": 146}, "density_g_per_cm3": 7.52, "hydrostatic_bulk_modulus_GPa": 165, "bulk_modulus_bounds_GPa": [165, 167], "shear_modulus_bounds_GPa": [103, 117], "universal_anisotropy_index": 0.68, "bulk_over_shear_modulus": 1.51, "young_moduli_along_x_y_z_GPa": [310, 234, 253], "linear_compressibilities_along_x_y_z_per_TPa": [2.02, 1.58, 2.45], "longitudinal_sound_speed_km_per_s": 6.45, "transverse_sound_speed_km_per_s": 3.83, "mean_sound_speed_km_per_s": 4.24, "debye_temperature_K": 567, "minimum_lattice_thermal_conductivity_W_per_m_K": 1.6}, "structure": {"cell": {"a": 5.377, "b": 7.542, "c": 5.423}, "sites": [["La", "2a", 0, 0, 0], ["Bi", "2b", 0, 0.5, 0.0525], ["Al", "4d", 0, 0.2464, 0.4907], ["O", "2a", 0, 0, 0.4446], ["O", "2b", 0, 0.5, 0.4931], ["O", "8e", 0.2455, 0.273, 0.2273]], "relaxed_in": "r²SCAN", "starting_structure": "a calculated one, made by putting other elements into a structure from the Materials Project or the Crystallography Open Database and relaxing it with the learned potential PET-OMat"}, "ground_state": {"method": "r²SCAN", "program": "dft", "energy_above_hull_meV_per_atom": 34, "magnetic_order": "none"}, "notes_on_the_results": {"notes": ["The remaining notes are on the crystal's structure and ground state.", "The crystal's relaxation began in space group Cm with 10 atoms in the primitive cell, and ended within 0.03 Å of the higher symmetry of space group Imm2.", "Without spin–orbit coupling, a wide gap in r²SCAN of an oxide of Bi is typically within about 10% of the measured edge of absorption."]}, "run_times": {"this_property": ["r²SCAN relaxation in a fixed cell for the elastic constants, 9 runs (10 atoms, 192 k-points): from 5 s (1 step) to 25 s (5 steps) on 16 vCPUs (AMD EPYC), summing to 2.5 min."]}}